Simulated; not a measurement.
{"fragment": "CH2NH", "formula": "CH3N", "face": "NiAl(110)", "about": "Part of a network of reactions for the thermal atomic layer deposition of NiAl on itself. The slab was cut from the crystal at rev-vdW-DF2's lattice (a = 2.881 Å), and is 6.2 Å thick, with its lowest 50% of atoms held and Al and Ni outermost. In rev-vdW-DF2 it had the lowest surface energy of 8 endings of 5 low-index faces that aren't polar, each in its smallest cell, at chemical potentials midway between those of the film's equilibria with its two neighbouring solids. In rev-vdW-DF2's tests of this slab with Cl, CO and an adatom, a finer k-mesh than the energies' moved an energy of adsorption by up to 0.02 eV (1.2%), a wider cell (where the site was the same) by 0.01 eV (1.1%), and more held layers by 0.04 eV (2.9%), where the percentages are of those energies' mean size.", "method": "Plane-wave PAW DFT. rev-vdW-DF2 made the structures and vibrations, from starts that learned potentials proposed, and r²SCAN+rVV10, optB88-vdW and RPBE are single points on those structures. optB88-vdW is close kin to rev-vdW-DF2, so their agreement shows little, and RPBE has no dispersion, so it binds large fragments too weakly. A star marks what is adsorbed. Each fragment is alone in its cell on a clean face, where a film that grows is crowded and rough. Energies are electronic, with no zero-point energy unless they say so. The slab is Al32Ni32, with its lowest 32 atoms held, in a cell of 0.94 nm² by 22.5 Å, with a dipole correction. Its k-mesh is 2×2 shifted for structures and 3×3 for energies, which are extrapolated from a Gaussian smearing of 0.2 eV. Each energy had a search for lower electronic states. rev-vdW-DF2's also tested for a magnet, and the other methods have spin only where it found one. Free molecules and solids were relaxed in rev-vdW-DF2 too, in cells and meshes of their own, and each method has one cutoff for them and the slab. Atoms count as bonded within 1.22 times the sum of their covalent radii plus 0.1 Å, and hollows of different stacking aren't told apart. Wavenumbers are with the slab held still, so by the reduced mass the stretch of a bond to one of its atoms is too low, by up to about half where that atom is much the lighter.", "search": "The learned potential PET-MAD relaxed 40 starts, which were made by docking it at random sites. It then tried 16 changes to the lowest. Another learned potential relaxed 96 more starts. DFT relaxed 5 of the proposed structures.", "known_errors": ["Against 9 binding energies of H, O and small molecules on Ru, Rh and Ir, derived from measurements, the mean absolute error was 0.33 eV (29% of the mean size) in rev-vdW-DF2, 0.49 (43%) in r²SCAN+rVV10, 0.33 (29%) in optB88-vdW and 0.29 (25%) in RPBE. In rev-vdW-DF2, all of them were too strong. RPBE's error is mostly that of NH₃ and two alkanes, which it binds too weakly or not at all. In rev-vdW-DF2, 7 differences between them of over 0.2 eV (0.61 on average) were 25% off, and 100% had the right sign. So rev-vdW-DF2 missed our pass mark (0.2 eV and 25%, with differences under 50% off and 85% right in sign). Trends between faces are barely tested. No measured case had a halogen, a precursor or a large ligand, or was on Mo or a compound.", "A random 75 early fragments were searched again, about three times as hard and from another seed. In rev-vdW-DF2 that found a state over 0.1 eV lower (3% of a mean formation energy) in 6 of them, by at most 0.8 eV. The larger ones among them had had about 50 to 65 starts on PET-MAD, where later ones have 112."], "adsorption_energy_eV": {"reaction": "CH2NH(g) → CH2NH*", "rev-vdW-DF2": -1.18, "r²SCAN+rVV10": -1.38, "optB88-vdW": -1.22, "RPBE": -0.37, "range": "1.01 eV, 97% of their mean size (0.20 eV without RPBE)", "signs": "agree"}, "formation_energy_eV": {"reaction": "CH4(g) + NH3(g) → CH2NH* + 2 H2(g)", "rev-vdW-DF2": 1.22, "r²SCAN+rVV10": 1.3, "optB88-vdW": 1.13, "RPBE": 2.09, "range": "0.96 eV, 67% of their mean size (0.17 eV without RPBE)", "signs": "agree"}, "desorption": {"about": "Whole, by detailed balance with an ideal gas, assuming that every collision sticks with no barrier, on 15 sites a nm². It may react sooner. The adsorbate's atoms vibrate harmonically on a rigid slab, with imaginary modes and those under 50 cm⁻¹ raised to that, which understates the entropy of what is loosely bound.", "°C": [200, 300, 400], "rev-vdW-DF2_zero_point_change_on_adsorbing_eV": 0.07, "free_energy_of_adsorption_at_10_Pa_eV": {"rev-vdW-DF2": [0.17, 0.44, 0.71], "r²SCAN+rVV10": [-0.03, 0.25, 0.52], "optB88-vdW": [0.14, 0.41, 0.68]}, "log10_rate_constant_per_s": {"rev-vdW-DF2": [6.0, 8.0, 9.4], "r²SCAN+rVV10": [3.9, 6.3, 8.0], "optB88-vdW": [5.6, 7.7, 9.2], "range": [2.1, 1.7, 1.4]}, "unbound_at_this_structure_or_too_weakly_bound_for_a_rate_in": ["RPBE"]}, "in_rev-vdW-DF2": {"bonded": "C to 1 Al; N to 1 Al and 1 Ni", "bonds_to_the_slab_Å": {"C1–Al(s)": [2.03], "N4–Al(s)": [1.92], "N4–Ni(s)": [1.99]}, "own_bonds_Å": {"C1–H2": 1.1, "C1–H3": 1.1, "C1–N4": 1.49, "N4–H5": 1.02}, "bader_charge_e": -1.27, "bader_charges_e": {"C1": -0.3, "H2": 0.0, "H3": 0.0, "N4": -1.32, "H5": 0.35}, "work_function_eV": {"clean": 4.89, "with_it": 4.52}, "d_band_centre_of_the_bonded_atoms_when_clean_eV": -1.53, "largest_move_of_a_slab_atom_Å": 0.2, "wavenumbers_cm-1": "166 237 367 448 511 617 749 935 1043 1127 1231 1409 2902 2962 3350", "poses_and_their_eV_above_it_on_the_structures_mesh": [["C to 1 Al; N to 1 Al and 1 Ni", 0.0], ["C to 1 Ni; N to 2 Al", 0.03], ["C to 1 Al and 1 Ni; N to 1 Al and 1 Ni", 0.05], ["C to 1 Ni; N to 1 Al and 1 Ni", 0.14]], "structure_Å": "C1 0.00 0.00 1.90; H2 0.94 0.06 2.47; H3 -0.83 0.36 2.53; N4 -0.23 -1.38 1.41; H5 -0.15 -2.10 2.14; Al(s) 0.14 0.94 0.11; Al(s) -1.59 -1.55 0.07; Ni(s) 1.01 -1.70 -0.11"}, "run_times": ["a search for a fragment's poses with the learned potential PET-MAD (69 atoms): 107 s on 16 vCPUs (AMD EPYC).", "relaxations with a learned potential, and not DFT (69 atoms): 15 s on one shared H100.", "rev-vdW-DF2 relaxation of a slab, 6 runs (64 to 69 atoms): 23 to 69 s each on 16 vCPUs (AMD EPYC).", "rev-vdW-DF2 single point on a slab, with a search for lower electronic states, 4 runs (64 to 69 atoms): 11 to 207 s each on 16 vCPUs (AMD EPYC).", "r²SCAN+rVV10 single point on a slab, with a search for lower electronic states, 2 runs (64 to 69 atoms): 71 to 92 s each on 16 vCPUs (AMD EPYC).", "optB88-vdW single point on a slab, with a search for lower electronic states, 2 runs (64 to 69 atoms): 18 to 39 s each on 16 vCPUs (AMD EPYC).", "RPBE single point on a slab, with a search for lower electronic states, 2 runs (64 to 69 atoms): 17 to 35 s each on 16 vCPUs (AMD EPYC).", "rev-vdW-DF2 force constants of an adsorbate by finite differences in the DFT code (69 atoms): 313 s on 16 vCPUs (AMD EPYC)."]}